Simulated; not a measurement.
{"formula": "Sc4Mo2Sn3C3", "space_group": "C2/c", "property": "Bader charges", "method": {"name": "r²SCAN, with Bader's analysis of the density", "program": "our DFT code", "known_error": "In our tests on over 100 crystals, our DFT code's and VASP's mean charges of an element differed by 0.01 e in the median, and by about 0.3 e at most, in perchlorates, where our DFT code's match a calculation with all the electrons."}, "notes": ["A Bader charge is not an oxidation state: in a salt it's usually smaller, and in an alloy it also counts how the atoms share the space.", "Our own script averages the atoms' charges, and gives any maximum of the density on a bond between two like atoms of a non-metal or metalloid to those atoms.", "Electrons between the atoms, as in an electride, count as an atom's unless the density has a maximum there.", "The values leave out spin–orbit coupling."], "structure": {"cell": {"a": 9.816, "b": 5.716, "c": 14.453, "beta": 102.77}, "sites": [["Sc", "8f", 0.1114, 0.0755, 0.0871], ["Sc", "8f", 0.2174, 0.0884, 0.4128], ["Mo", "8f", 0.0657, 0.4108, 0.926], ["Sn", "4e", 0, 0.8856, 0.25], ["Sn", "8f", 0.1547, 0.4304, 0.249], ["C", "4c", 0.25, 0.25, 0], ["C", "8f", 0.0785, 0.2637, 0.5]], "relaxed_in": "r²SCAN", "starting_structure": "a calculated one from the Open Quantum Materials Database"}, "values": {"mean_charges_e": {"Sc": 1.58, "Mo": 0.84, "Sn": -0.81, "C": -1.86}, "mean_basin_volumes_Å3": {"Sc": 10.4, "Mo": 15.8, "Sn": 27.5, "C": 13.9}}, "ground_state": {"method": "r²SCAN", "program": "our DFT code", "energy_above_hull_meV_per_atom": 0, "magnetic_order": "none"}, "run_times": {"this_property": ["Our DFT code, r²SCAN single point with Bader charges (24 atoms, 243 k-points): 27 s on 16 vCPUs (AMD EPYC)."]}}